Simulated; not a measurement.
{"formula": "Pd8ZnP2", "space_group": "C2/m", "property": "optical response and colour of a metal", "method": {"name": "r²SCAN", "program": "dft", "known_error": "In our tests on 21 metals, its reflectance near 633 nm missed the measured one by 4 percentage points in the median, but by 19 to 28 in copper, TiN and AuAl₂, and in an earlier test by 38 in VN."}, "notes": ["The spectrum is that of independent particles, without local fields or spin–orbit coupling. The free electrons' damping isn't calculated, but taken as 0.1 eV. The transitions between bands are smeared by 0.1 eV, and their lifetimes, which would smooth peaks and dips, are left out.", "A reflectance is a flat surface's at normal incidence, and the colour is that of its mirror reflection in daylight. They and ε are means over polarisations. The film is free-standing and has that mean ε, and the sunlight is AM1.5G. The sphere is far smaller than the wavelength, and a value for a range is a mean over photon energy.", "The lowest plasmon is taken as the first energy at which ε₁ rises through zero with an ε₂ under 2, or under 5 if that zero is sharp. The strongest peak of energy loss can lie far higher. Over 8 eV ε₁ often grazes zero, so the plasmon can be many eV wide, and another zero could have counted. Its energy hasn't been tested against measurement."], "structure": {"cell": {"a": 7.265, "b": 10.614, "c": 4.358, "beta": 105.1}, "sites": [["Pd", "4g", 0, 0.243, 0], ["Pd", "4i", 0.3772, 0, 0.1856], ["Pd", "8j", 0.1954, 0.129, 0.59], ["Zn", "2a", 0, 0, 0], ["P", "4h", 0, 0.3219, 0.5]], "relaxed_in": "r²SCAN", "starting_structure": "a calculated one from the Alexandria database"}, "values": {"unscreened_plasma_energy_of_free_electrons_eV": 4.03, "least_unscreened_plasma_energy_over_polarisations_eV": 3.63, "polarisation_of_plasmon_and_onset": "in the direction in which the crystal conducts best", "lowest_plasmon_eV": 15.63, "interband_onset_eV": null, "reflectance_percent": {"450 nm": 53, "550 nm": 54, "633 nm": 57, "650 nm": 58}, "permittivity_at_633_nm": {"ε1": -4.0, "ε2": 17}, "interband_ε2": {"0.5 eV": 90, "0.75 eV": 55, "1 eV": 36, "1.25 eV": 27, "1.5 eV": 23, "2 eV": 17, "3 eV": 10, "5 eV": 6.2}, "plasmonic_quality_−ε1/ε2_at_633_nm": 0.23, "colour_CIELAB": {"L*": 79, "a*": 1, "b*": 2, "C*": 2}, "sunlight_absorbed_by_an_opaque_piece_percent": 39, "daylight_through_a_10_nm_film_percent": 27, "width_of_hyperbolic_range_eV": 0.0, "absorption_of_a_small_sphere_in_water_um2_per_um3": {"400 to 700 nm": 19, "700 to 1350 nm": 5.3}, "mean_interband_ε2_from_800_to_2500_nm": 42}, "ground_state": {"method": "r²SCAN", "program": "dft", "energy_above_hull_meV_per_atom": 29, "magnetic_order": "none"}, "notes_on_the_results": {"notes": ["The free electrons' plasma energy is 4.03 eV (4.5 at 29° from c, 3.9 at 45° from a and 3.6 along b). The plasmon is given for light polarised in the direction in which the crystal conducts best. That polarisation's ε₁ first rises through zero at 4.21 eV, but with an ε₂ of 7.0 that is too damped to count as a plasmon. The lowest zero that is sharp, or has little loss, is the plasmon at 15.63 eV.", "For light polarised in the direction in which the crystal conducts best, the ε₂ of the transitions between bands is already over 1 at 0.3 eV, the lowest energy that is looked at, so no onset is given. A clear window, in which it stays under 1 just above the plasmon, is looked for only where the plasmon lies under 5 eV.", "At 633 nm, depending on the polarisation, the reflectance runs from 55 to 58%, a contrast of 3 points.", "The absorption of a small sphere of it in water has no strong, clear peak between 0.5 and 5 eV, but rises to 67 μm² per μm³ by 5 eV. The sphere's plasmon needs ε₁ near −3.5 and a small ε₂.", "From 4.45 eV to 6.29 eV, ε₁ is negative for one polarisation and positive for another, and that is the widest of several such stretches. But to count as hyperbolic it has to be larger in size than ε₂ in both, and no such range is 0.05 eV wide. Within that stretch it comes nearest at 5.20 eV, where ε is −0.81 + 6.3i along b and 0.70 + 5.8i at 33° from c."]}, "run_times": {"this_property": ["r²SCAN single point with independent-particle optics (11 atoms, 360 k-points, 180-point k-mesh for the optics, 174 bands, k·p interpolation between the k-points): 56 s on 16 vCPUs (AMD EPYC)."]}}